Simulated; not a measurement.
{"formula": "CdGaON", "space_group": "Pca2_1", "property": "point defect", "of": {"defect": "C on O's site"}, "method": {"name": "HSE06 supercell at one k-point, with the atoms held where r²SCAN left them after a search in PBEsol, and corrected for its size", "program": "VASP 6.6.1, with our DFT code for the band gap and the permittivities, and pydefect 0.10.1 for the correction"}, "notes": ["Charges from +4 to −2 were calculated, in a supercell of 64 atoms whose images lie 10.5 Å apart. There, at one mean-value k-point, away from Γ, VASP relaxed 27 defect structures with PBEsol, and then, with r²SCAN, the best at each charge that the defect held. A relaxation stops, often at its first step in the second functional, once it is predicted to gain under 4 meV more in the first or 8 meV in the second, and that gain is counted. One that runs out of steps may have up to 50 meV left. The size correction (after Kumagai and Oba) uses a static permittivity of 10.1 to 12.8 by axis.", "VASP then ran HSE06 on six of the defect's structures and on the perfect cell, with the atoms held. Those are the states that were stable in r²SCAN or might become so, and the hybrid hasn't tested any other charge. The valence-band top is the perfect cell's highest level, moved by r²SCAN's step from its k-point to the true top, and the gap of 1.7 eV is HSE06's by our DFT code.", "The remaining notes are on the crystal's structure and ground state.", "The gap of an oxide of Zn, Cd, In or tetravalent Sn in r²SCAN is often half the real one."], "caution": "Some of these results are doubtful; see the notes after them.", "structure": {"cell": {"a": 5.803, "b": 6.92, "c": 5.347}, "sites": [["Cd", "4a", 0.0711, 0.1448, 0], ["Ga", "4a", 0.0909, 0.6051, 0.0097], ["O", "4a", 0.0479, 0.1516, 0.4268], ["N", "4a", 0.1042, 0.5937, 0.3694]], "relaxed_in": "r²SCAN", "starting_structure": "a calculated one from the Open Quantum Materials Database"}, "values": {"host_band_gap_eV": 1.65, "stable_charges": null, "transition_levels": [{"charges": "+4/+2", "above_valence_band_eV": 0.45, "below_conduction_band_eV": 1.21}, {"charges": "+2/+1", "above_valence_band_eV": null, "below_conduction_band_eV": null}, {"charges": "+1/0", "above_valence_band_eV": null, "below_conduction_band_eV": null}]}, "ground_state": {"method": "r²SCAN", "program": "our DFT code", "energy_above_hull_meV_per_atom": 51, "magnetic_order": "none"}, "notes_on_the_results": {"notes": ["As the Fermi level rises through the gap, the defect's charge seems to go from +4 to +2, then +1, then 0. (+4/+2) lies 0.45 eV above the valence-band top and 1.21 eV below the conduction-band bottom. It takes more than one electron at once (negative U), and there the charge +3 lies 0.24 eV higher. (+2/+1) isn't settled: at a charge of +1, the search for a trapped electron found only one that has at most a quarter of its orbital on any one atom, and whose depth this method can't give. (+1/0) isn't settled: at a charge of +1, the search for a trapped electron found only one that has at most a quarter of its orbital on any one atom, and whose depth this method can't give. It isn't known whether the defect can turn negative.", "Counting from the valence-band top, the study from r²SCAN's energies, in the same gap, has (+4/+2) at 0.41 eV; (+2/−1) unsettled at 1.53 eV.", "At a charge of +2, it has 1 N at 1.17 Å and 1 Ga at 2.00 Å, where O had 1 Ga at 1.92 Å and 3 Cd at 2.20 to 2.29 Å (of which 3 Cd are now 3.41 to 4.31 Å away), and lies 2.4 Å off the site. At a charge of +4, it has 1 N at 1.18 Å, where O had 1 Ga at 1.92 Å and 3 Cd at 2.20 to 2.29 Å (of which 3 Cd are now 3.30 to 4.25 Å away and 1 Ga is now 2.15 Å away), and lies 1.9 Å off the site, and one Ga atom has moved 0.9 Å off its site.", "These further numbers aren't settled. By HSE06's own states, at +4, +3, +2, 0, −1 and −2, (+2/−1) lies 0.02 eV below the conduction-band bottom.", "No charge more positive than +4 was calculated, though it may reach one, so a level may be missing. At a charge of +2 it has moved so far that it is really an interstitial beside a vacancy. Only the nearest neighbours are listed, so longer bonds may be left out."], "on_the_method": {"known_error": "Only two deep acceptors' levels were checked, which were 0.06 and 0.13 eV deeper than measured."}}, "run_times": {"this_property": ["Our DFT code, r²SCAN single point (16 atoms, 48 k-points): 13 s on 4 vCPUs (Intel Xeon 6975P-C).", "Our DFT code, HSE06 single point (16 atoms, 90 k-points): 99 s on 16 vCPUs (AMD EPYC).", "Our DFT code, r²SCAN single point with band energies (16 atoms, 108 k-points, bands at 4 k-points): 3 s on one H100 GPU.", "Our DFT code, r²SCAN DFPT Γ-point phonons, permittivity and Born charges with their ground state (16 atoms, 120 k-points, 1,188-point k-mesh for the density and further k-points of its own for the field's response): 8.2 min on 16 vCPUs (AMD EPYC).", "pydefect, finite-size charge corrections, 36 runs: 2 to 3 s each on 4 vCPUs, summing to 82 s.", "Its runs, timed or not, include those on the perfect crystal, and the semilocal search for the defect's structures."]}}